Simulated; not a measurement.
{"formula": "Hf2Ni4ZnGa", "space_group": "P-3m1", "property": "relaxed structure and formation energy", "method": {"name": "r²SCAN", "program": "dft", "known_error": "On alloys and other crystals with few anions or none in our tests, it missed measured formation enthalpies by 0.05 eV per atom and volumes by 1.5% on average. Its competing phases and elements may have used any of our builds. Put on one zero, their energies agreed within 0.13 meV per atom in nine of ten, but about one magnetic run in fifty ended in another state."}, "notes": ["A learned potential took the relaxation's first steps, and DFT finished it. No distortion of lower symmetry was looked for, except any that an order of spins or orbitals brings, so the crystal may be unstable against one.", "The values with spin–orbit coupling rest on a further run, with no atom moved. All the others leave it out.", "The hull is built from a list of measured and predicted phases of these elements, in the same method. Most of those were relaxed by a learned potential and then loosely by DFT, which in a few left the potential's cell as it was.", "In our tests the cohesive energies of 22 transition metals missed by 0.4 eV per atom on average, and a compound carries its elements' errors in proportion.", "The states at the Fermi level are averaged over about 0.1 eV.", "A label such as Ni1 counts that element's sites, in the structure's order.", "Our list of phases has no other structure of this formula, so none was compared."], "values": {"formation_energy_eV_per_atom": -0.517, "energy_above_hull_meV_per_atom": 5, "cohesive_energy_eV_per_atom": 4.97, "band_gap_eV": 0.0, "states_at_fermi_level_per_eV_per_atom": 0.64, "unenhanced_sommerfeld_coefficient_mJ_per_K2_per_mol_of_atoms": 1.52, "density_g_per_cm3": 10.72, "volume_Å3_per_atom": 14.07, "magnetic_order": "none", "formation_energy_with_spin_orbit_eV_per_atom": -0.521, "band_gap_with_spin_orbit_eV": 0.0, "states_at_fermi_level_with_spin_orbit_per_eV_per_atom": 0.64, "dimensions_of_bonding": 3, "is_polar": false, "nearest_neighbours_Å": {"Ni–Ga": 2.43, "Ni–Zn": 2.43, "Hf–Ni": 2.66}, "neighbours": {"Hf": "8 Ni at 2.66 to 2.69 Å, 3 Zn at 3.06 Å and 3 Ga at 3.07 Å", "Ni1": "3 Ga at 2.43 Å, 4 Ni (1 at 2.61 and 3 at 2.71 Å) and 4 Hf (3 at 2.68 and 1 at 2.69 Å)", "Ni2": "3 Zn at 2.43 Å, 4 Ni (1 at 2.61 and 3 at 2.70 Å) and 4 Hf (1 at 2.66 and 3 at 2.67 Å)", "Zn": "6 Ni at 2.43 Å and 6 Hf at 3.06 Å", "Ga": "6 Ni at 2.43 Å and 6 Hf at 3.07 Å"}, "shortest_distances_of_other_pairs_Å": {"Zn–Ga": 3.98}, "lowest_mixture_of_other_formulas": [{"formula": "Ni2HfGa", "space_group": "P6_3/mmc", "share_of_atoms": 0.5, "formation_energy_eV_per_atom": -0.61, "structure_is_from": "Alexandria"}, {"formula": "HfNi2Zn", "space_group": "P6_3/mmc", "share_of_atoms": 0.5, "formation_energy_eV_per_atom": -0.435, "structure_is_from": "OQMD"}], "energy_above_that_mixture_meV_per_atom": 5}, "structure": {"cell": {"a": 4.041, "c": 7.959}, "sites": [["Hf", "2d", "1/3", "2/3", 0.2489], ["Ni", "2d", "1/3", "2/3", 0.5864], ["Ni", "2d", "1/3", "2/3", 0.9142], ["Zn", "1a", 0, 0, 0], ["Ga", "1b", 0, 0, 0.5]], "relaxed_in": "r²SCAN", "before_relaxation": {"source": "a calculated one from the Open Quantum Materials Database", "space_group": "P-3m1", "cell": {"a": 4.087, "c": 7.985}, "sites": [["Hf", "2d", "1/3", "2/3", 0.2487], ["Ni", "2d", "1/3", "2/3", 0.5858], ["Ni", "2d", "1/3", "2/3", 0.9128], ["Zn", "1a", 0, 0, 0], ["Ga", "1b", 0, 0, 0.5]]}}, "notes_on_the_results": {"notes": ["The formation energy is relative to hcp Hf, ferromagnetic fcc Ni, hcp Zn and α-Ga.", "The Ni₂HfGa in the mixture lies 56 meV per atom below a measured form, which is in space group Fm-3m (COD 1523077).", "The relaxed crystal is itself among the listed phases, one from OQMD.", "No lower state came from starting with parallel or opposed spins."]}, "run_times": {"relaxation_and_ground_state": ["The learned potential PET-OMat, first guess at the structure, which DFT may not use (8 atoms): 7 s on 4 vCPUs (AMD EPYC).", "r²SCAN single point, 10 runs (8 atoms): from 9 s (108 k-points, spin-polarised) to 19 s (972 k-points) on 4 vCPUs (AMD EPYC), summing to 2.2 min.", "r²SCAN single point, 2 runs (16 atoms, 225 k-points, spin-polarised, light settings): 13 to 16 s each on 16 vCPUs (AMD EPYC).", "r²SCAN relaxation (8 atoms, 405 k-points, 5 steps): 8 s on 16 vCPUs (AMD EPYC).", "r²SCAN single point with band energies (8 atoms, 450 k-points, bands at 257 k-points): 10 s on 16 vCPUs (AMD EPYC).", "r²SCAN single point with density of states (8 atoms, 196 k-points, 1,568-point k-mesh for the density of states): 15 s on 4 vCPUs (AMD EPYC).", "r²SCAN+SOC single point with density of states (8 atoms, 196 k-points, 1,568-point k-mesh for the density of states): 23 s on 16 vCPUs (AMD EPYC).", "Together these used 29 vCPU-minutes."]}}